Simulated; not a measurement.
{"formula": "Li2Sm2Ge3", "space_group": "Cmcm", "property": "surface energy and work function", "of": {"face": "(0 1 0)", "terminations": ["half a plane of Sm, with 2 Li at 0.63 Å beneath it as cut", "half a plane of Sm, with 2 Ge at 1.77 Å beneath it as cut"]}, "method": {"name": "r²SCAN on a slab", "program": "our DFT code", "known_error": "In our r²SCAN tests, work functions were 0.2 eV too low on average and up to 0.7 (37 faces of 16 crystals), and five elements' mean surface energies within 21% of measurement; compounds' are untested."}, "notes": ["The surface stress is rough: in our test on one face of a metal, it went from 0.8 to 1.9 N/m with the mesh and the thickness.", "The cut leaves half of one plane on each side, and a face that ends in a whole plane can have very different values.", "The cut breaks 13.3 Sm–Ge (3.08 to 3.15 Å), 10.0 Li–Sm (3.09 to 3.12 Å) and 6.6 Li–Ge (2.55 Å) bonds per nm², for the two new faces together.", "The slab's two sides differ, so its energy and stress are their means, and any pair of numbers is in the order of the terminations.", "The slab is bare and stoichiometric. A learned potential (PET-OMat) chose its cut and starting positions, from which r²SCAN relaxed it, with its middle held. A reconstruction may have been missed, and no other thickness was tried.", "The remaining notes are on the crystal's structure and ground state.", "Sm is calculated as trivalent, with its 4f electrons held in the core, so their moment and levels are left out. Its PAW file is pslibrary's, regenerated with an added f projector that was set by agreement with VASP."], "structure": {"cell": {"a": 4.384, "b": 18.517, "c": 6.863}, "sites": [["Li", "8f", 0, 0.1914, 0.0613], ["Sm", "4c", 0, 0.3426, 0.25], ["Sm", "4c", 0, 0.5528, 0.25], ["Ge", "4c", 0, 0.7204, 0.25], ["Ge", "8f", 0, 0.062, 0.567]], "relaxed_in": "r²SCAN", "starting_structure": "a measured one from the Crystallography Open Database", "slab": {"atoms": 56, "thickness_A": 18.5, "surface_cell": {"a": 6.86, "b": 8.77, "gamma": 90.0}}}, "values": {"mean_surface_energy_J_per_m2": 1.13, "work_function_eV": [2.79, 2.18], "mean_tensile_surface_stress_averaged_over_directions_N_per_m": 0.8, "outer_atoms_move_out_from_slab_middle_A": [{"Sm": -0.35}, {"Sm": -0.3}]}, "ground_state": {"method": "r²SCAN", "program": "our DFT code", "energy_above_hull_meV_per_atom": 0, "magnetic_order_without_4f_moments": "none"}, "notes_on_the_results": {"notes": ["Another cut of this face gives 1.25 J/m², as the mean of its two sides."]}, "run_times": {"this_property": ["The learned potential PET-OMat, first guess at the structure, which DFT may not use (14 atoms): 8 s on 4 vCPUs (Intel Xeon).", "The learned potential PET-OMat, screening and relaxations of candidate slabs, 3 runs (at most 112 atoms): from 45 s (1 face) to 5.8 min (14 faces) on 16 vCPUs (AMD EPYC), summing to 7.6 min.", "Our DFT code, r²SCAN relaxation in a fixed cell, 4 runs (cell with vacuum): from 58 s (28 atoms, 36 k-points, 6 steps) to 2.0 min (56 atoms, 30 k-points, 5 steps) on 16 vCPUs (AMD EPYC), summing to 5.2 min.", "Our DFT code, r²SCAN single point, 8 runs: from 22 s (14 atoms, 720 k-points) to 86 s (56 atoms, 56 k-points, cell with vacuum) on 16 vCPUs (AMD EPYC), summing to 6.5 min.", "Together these used 5.1 vCPU-hours.", "These runs were for 4 cuts of its faces together."]}}